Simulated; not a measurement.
{"formula": "Li2HgMnBr6", "space_group": "R3", "property": "magnetic ground state among collinear orders", "method": {"name": "r²SCAN+U+rVV10 (U = 1.7 eV on Mn)", "program": "dft", "known_error": "On oxides and halides with a U in our tests, it told rightly whether a magnet has a net moment or is an antiferromagnet in 158 of 184, missed measured ordered moments by 0.3 μB on average, and gave an order to 10 of 11 that really have none. Its competing phases and elements may have used any of our builds. Put on one zero, their energies agreed within 0.13 meV per atom in nine of ten, but about one magnetic run in fifty ended in another state."}, "notes": ["The moments are spins alone, and a site's is that within a sphere whose radius is about 0.4 of its atom's shortest bond.", "The values with spin–orbit coupling rest on a further run, with no atom moved and the spins started along c. All the others leave it out.", "In our tests on five chlorides and bromides, the gap in r²SCAN with a U was up to 1.5 eV too narrow."], "caution": "Some of these results are doubtful; see the notes after them.", "structure": {"cell": {"a": 6.805, "c": 18.624}, "sites": [["Li", "3a", 0, 0, 0], ["Li", "3a", 0, 0, 0.4884], ["Hg", "3a", 0, 0, 0.1934], ["Mn", "3a", 0, 0, 0.6841], ["Br", "9b", 0.0122, 0.3456, 0.7525], ["Br", "9b", 0.0211, 0.7024, 0.5881]], "relaxed_in": "r²SCAN+U+rVV10 (U = 1.7 eV on Mn)", "starting_structure": "a calculated one from the Alexandria database"}, "values": {"magnetic_order": "antiferromagnetic", "kind_of_order_is_decided_in_this_method": true, "net_moment_μB_per_formula_unit": 0.0, "site_moments_μB": {"Mn": [4.53, -4.53]}, "with_spin_orbit": {"sizes_of_spin_moments_μB": {"Mn": 4.53}}, "without_it_on_the_same_k_points": {"sizes_of_spin_moments_μB": {"Mn": 4.53}}, "list_of_orders": [{"order": "the ground state's order (spins opposed in 2/3 of the Mn–Mn pairs at 6.80 Å and 2/3 at 7.35 Å)", "energy_meV_per_magnetic_atom": -3.0}, {"order": "spins opposed in none of the Mn–Mn pairs at 6.80 Å and all at 7.35 Å", "energy_meV_per_magnetic_atom": -2.6}, {"order": "spins opposed in 2/3 of the Mn–Mn pairs at 6.80 Å and 1/3 at 7.35 Å", "energy_meV_per_magnetic_atom": -1.9}, {"order": "parallel spins", "energy_meV_per_magnetic_atom": 0}]}, "ground_state": {"method": "r²SCAN+U+rVV10", "program": "dft", "energy_above_hull_meV_per_atom": 36}, "notes_on_the_results": {"notes": ["By their coarse meshes of k-points, the list's energies can be several meV off.", "Spins are opposed in 2/3 of the Mn–Mn pairs at 6.80 Å and in 2/3 at 7.35 Å. The spins form alternating (012) layers, 5.0 Å apart. With its spins parallel, the net moment is 5.00 μB per formula unit, which counts the spin outside the spheres too.", "This is the lowest state found from four collinear starts. The list's distances and energies, per Mn, are from rougher runs with fewer k-points, on the structure relaxed from parallel spins. With the full k-points, and relaxed only where that promised a gain, this state lies 3.0 meV per Mn below parallel spins. Relaxing this order promised next to no gain, so its structure is the one to which the parallel start relaxed."]}}